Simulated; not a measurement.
{"formula": "C10H14Cu2I2N4Se2", "space_group": "P2_1/c", "property": "electric field gradients and quadrupole couplings", "method": {"name": "r²SCAN+rVV10", "program": "dft", "known_error": "In our tests on 74 crystals, 83 quadrupole couplings of various elements lay typically 10% from the measured ones, and within 25% four times in five, though small ones can be far off."}, "notes": ["The gradients are for atoms at rest. Vzz is the tensor's principal value of largest size. A coupling is the size of eQVzz/h, for the isotope's tabulated quadrupole moment Q (Stone, IAEA, INDC(NDS)-0833, 2021). A site's number counts its element's sites in the structure's order.", "Spin–orbit coupling is left out, which can move the gradients at and beside I. In our tests it moved some heavy elements' by next to nothing, and Bi's in Bi₂Se₃ by over half.", "Our tests had no ²H, and no ¹⁴N in a molecule. Where water or a CH₃, NH₃ or NH₄ group turns, a measured coupling is an average, and can be far smaller.", "The remaining notes are on the crystal's structure and ground state.", "r²SCAN binds monovalent Cu in halides too weakly against divalent Cu and the metal, by 0.3 to 0.5 eV for each Cu atom in our tests against measurement. So it makes the real CuCl, CuBr and CuI unstable, and halides with less Cu too stable.", "r²SCAN+rVV10 puts Cu's and Ag's filled d levels too high, so such a compound's gap is typically 0.6 to 1.1 eV too narrow, and can close."], "caution": "Some of these results are doubtful; see the notes after them.", "structure": {"cell": {"a": 9.788, "b": 10.547, "c": 7.909, "beta": 102.94}, "sites": [["Cu", "4e", 0.0642, 0.1213, 0.0348], ["C", "4e", 0.0485, 0.5316, 0.9493], ["C", "4e", 0.2384, 0.1262, 0.4576], ["C", "4e", 0.295, 0.5443, 0.1259], ["C", "4e", 0.4098, 0.0313, 0.6495], ["C", "4e", 0.4634, 0.2432, 0.5334], ["N", "4e", 0.1905, 0.0152, 0.5072], ["N", "4e", 0.3733, 0.1358, 0.5443], ["H", "4e", 0.0135, 0.5117, 0.8108], ["H", "4e", 0.0518, 0.634, 0.9702], ["H", "4e", 0.2768, 0.634, 0.182], ["H", "4e", 0.4188, 0.171, 0.0765], ["H", "4e", 0.4331, 0.7234, 0.8864], ["H", "4e", 0.4719, 0.243, 0.8996], ["H", "4e", 0.5136, 0.0214, 0.7307], ["Se", "4e", 0.1381, 0.2454, 0.3057], ["I", "4e", 0.209, 0.591, 0.5619]], "relaxed_in": "r²SCAN+rVV10", "starting_structure": "a measured one from the Crystallography Open Database"}, "values": {"sites": {"Cu": {"Vzz_1e21_V_per_m2": -0.95, "asymmetry": 0.82, "Vzz_axis": "at 86° to its shortest bond (to Se)", "isotope": "63Cu", "quadrupole_coupling_size_MHz": 5.06, "highest_NQR_line_MHz": 2.8}, "C1": {"Vzz_1e21_V_per_m2": 3.64, "asymmetry": 0.43}, "C2": {"Vzz_1e21_V_per_m2": -0.93, "asymmetry": 0.49}, "C3": {"Vzz_1e21_V_per_m2": -2.55, "asymmetry": 0.45}, "C4": {"Vzz_1e21_V_per_m2": -2.39, "asymmetry": 0.68}, "C5": {"Vzz_1e21_V_per_m2": 3.73, "asymmetry": 0.08}, "N1": {"Vzz_1e21_V_per_m2": -5.4, "asymmetry": 0.05, "isotope": "14N", "quadrupole_coupling_size_MHz": 2.67, "highest_NQR_line_MHz": 2.04}, "N2": {"Vzz_1e21_V_per_m2": -5.42, "asymmetry": 0.01, "isotope": "14N", "quadrupole_coupling_size_MHz": 2.68, "highest_NQR_line_MHz": 2.02}, "H1": {"Vzz_1e21_V_per_m2": 2.59, "asymmetry": 0.08, "isotope": "2H", "quadrupole_coupling_size_MHz": 0.179, "highest_NQR_line_MHz": 0.138}, "H2": {"Vzz_1e21_V_per_m2": 2.59, "asymmetry": 0.09, "isotope": "2H", "quadrupole_coupling_size_MHz": 0.179, "highest_NQR_line_MHz": 0.138}, "H3": {"Vzz_1e21_V_per_m2": 2.9, "asymmetry": 0.12, "isotope": "2H", "quadrupole_coupling_size_MHz": 0.201, "highest_NQR_line_MHz": 0.156}, "H4": {"Vzz_1e21_V_per_m2": 2.69, "asymmetry": 0.07, "isotope": "2H", "quadrupole_coupling_size_MHz": 0.186, "highest_NQR_line_MHz": 0.143}, "H5": {"Vzz_1e21_V_per_m2": 2.72, "asymmetry": 0.08, "isotope": "2H", "quadrupole_coupling_size_MHz": 0.188, "highest_NQR_line_MHz": 0.145}, "H6": {"Vzz_1e21_V_per_m2": 2.8, "asymmetry": 0.08, "isotope": "2H", "quadrupole_coupling_size_MHz": 0.194, "highest_NQR_line_MHz": 0.149}, "H7": {"Vzz_1e21_V_per_m2": 2.86, "asymmetry": 0.11, "isotope": "2H", "quadrupole_coupling_size_MHz": 0.197, "highest_NQR_line_MHz": 0.154}, "Se": {"Vzz_1e21_V_per_m2": 52.9, "asymmetry": 0.67}, "I": {"Vzz_1e21_V_per_m2": 26.6, "asymmetry": 0.86, "isotope": "127I", "quadrupole_coupling_size_MHz": 443, "highest_NQR_line_MHz": 120}}}, "ground_state": {"method": "r²SCAN+rVV10", "program": "dft", "energy_above_hull_meV_per_atom": 210, "magnetic_order": "none"}, "notes_on_the_results": {"notes": ["By Löwdin's projections, Cu's d orbitals hold 9.88 electrons, and dxy + dx²−y² − (dxz + dyz)/2 − dz² is −0.02, with z along the axis of Vzz. These counts move charge from anions to cations, so they compare only between sites with like neighbours, and to about 0.03 electron. A positive imbalance makes Vzz more positive, but uneven p orbitals, which aren't counted, often outweigh it.", "Where the asymmetry is near 1, Vzz's sign and axis say little."]}, "run_times": {"this_property": ["r²SCAN+rVV10 single point with electric field gradients (68 atoms, 48 k-points): 33 s on 16 vCPUs (AMD EPYC).", "r²SCAN+rVV10 single point (68 atoms, 48 k-points): 63 s on 16 vCPUs (AMD EPYC).", "Together these used 26 vCPU-minutes."]}}